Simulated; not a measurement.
{"capacitor": "A film of polar (Pca2₁) Hf₀.₅Zr₀.₅O₂ (001), 8 cation planes thick, at the polar bulk's lattice, on Ti-ended TiN(111) and under O-ended IrO₂(100)", "model": "It's a periodic stack at 0 K, which starts as one domain with abrupt, coherent interfaces, though the search may move their outermost anions. The two electrodes' slabs touch across the cell's boundary, which shorts the capacitor. The cell's area is 79.2 Å², each plane has 6 of the film's cations, and the electrodes are strained onto it. The alloy is one ordered arrangement, with the same composition in every layer, so its gap can differ from a random alloy's. Unless a change is named, the film starts stoichiometric, with each face ending in half of a plane of O, one for each outermost cation. Polarisation is counted from the cubic fluorite's, with every O kept between its two planes of cations.", "method": "Plane-wave PAW DFT in VASP 6.6.1 at 520 eV, with 2 irreducible k-points, Gaussian smearing of 0.15 eV and no spin. For each face the learned potential PET-MAD proposed structures, from a basin-hopping search of the registry and the outermost atoms' places, at one orientation of the electrode. Where it found several low ones, they were ranked by three DFT steps each, in a film of 6 cation planes whose middle was held as in the bulk. PET-MAD alone chose the two electrodes' registry on each other. The whole stack's atoms and its third cell vector were then relaxed in r²SCAN+rVV10, with PET-MAD proposing the steps. Every other method is a single point on that structure. A barrier is the distance from the Fermi level to the film's band edge, extrapolated to its outermost cations along the straight line of the electrostatic potential at its middle's atoms, whose slope is the field. In a polar (001) fluorite that line is fitted with a tail from each face, which falls to 31% a plane, so its field is the one that the middle would have without the faces' distortions. r²SCAN+rVV10's edges are those of a crystal that repeats the film's middle, on a Γ-centred mesh and without spin–orbit coupling. Each other method's edges are those, moved by its difference from r²SCAN+rVV10 in the bulk. r²SCAN+rVV10, PBEsol, LDA and RPBE, whose gaps are too small, are each self-consistent in the whole stack, as is TASK, whose gap is wider. The values with HSE06's edges keep r²SCAN+rVV10's potential and Fermi level in the stack. The polarisation is the Berry phase of the crystal that repeats the middle, and the displacement field adds the electrons' response to the film's field, by PBEsol's optical permittivity. A layer's offset is null where it lacks a fifth or more of the bulk's anions. A contact is a pair within 1.2 times the sum of its covalent radii, and isn't a bond where anions lie between two metals.", "known_errors": "These ideal interfaces miss our marks against measured ones, which are rough, oxidised and full of defects. Our 52 barriers with HSE06's edges are a mean of 0.6 eV (28%) off, counting three that we couldn't calculate as wholly wrong, and their changes between electrodes 0.47 eV (94%), with 71% of signs right. In GaN the Fermi level always came out too near the valence band, by up to 1.2 eV. In our own tests, HSE06 in the whole stack differed from its edges alone by a mean of 0.15 eV, and by up to 0.7 (25%). An electrode twice as thick moved two stacks' barriers by up to 0.07 eV (3%), and Quantum ESPRESSO matched VASP's PBEsol barriers to a mean of 0.01 eV (under 1%). The barriers' changes on switching also miss our mark. Eight are a mean of 0.7 eV (130%) from measured ones, which is worse than guessing no change. SrRuO₃'s screening length on BaTiO₃ is 2.1 and 3.4 times two measured ones. An electrode twice as thick moved two stacks' changes by 0.05 eV (14 and 10%). Faces of nearly the same energy can have very different barriers, and the search can miss a lower one. Between HfO₂, Hf₀.₅Zr₀.₅O₂ and ZrO₂ on one electrode, beyond the usual shift between those films, 30% of the barriers differed by over 0.25 eV (14% of their mean), and the worst by 2.5 eV, which can reverse the change on switching. So such a difference may come from the face that was found, and not from the film or electrode.", "numerical_checks": {"polarised_upwards": "The relaxation took 8 DFT points, and left a largest force of 0.022 eV/Å. With the faces' tails fitted, r²SCAN+rVV10's voltage across the film, as the top's barrier less the bottom's, is 0.53 V, where a plain line gives 0.52. A single point with spin ended with moments of up to 0.28 µB, on Ti, and an energy 0.054 eV a cell lower. A finer k-mesh moves PBEsol's barriers by up to 0.018 eV (0.5% of its gap), and the voltage across the film from 0.365 to 0.379 V (by 4%). Spin moves r²SCAN+rVV10's barriers by up to 0.006 eV (0.1% of its gap), and the voltage across the film from 0.530 to 0.540 V (by 2%).", "polarised_downwards": "The relaxation took 34 DFT points, and left a largest force of 0.027 eV/Å. With the faces' tails fitted, r²SCAN+rVV10's voltage across the film, as the top's barrier less the bottom's, is 0.35 V, where a plain line gives 0.41. A single point with spin gave no converged result. A finer k-mesh moves PBEsol's barriers by up to 0.012 eV (0.3% of its gap), and the voltage across the film from 0.206 to 0.216 V (by 5%)."}, "doubts": ["Some of these results are doubtful; see the notes after them."], "the_film's_bulk": {"lattice": "stress-free", "atoms_in_its_cell": 12, "that_cell's_r²SCAN+rVV10_edges_A": [5.245, 5.035, 5.057], "angles_deg": [90.0, 90.0, 90.0], "gaps_eV": {"r²SCAN+rVV10": 4.59, "PBEsol": 4.03, "LDA": 3.97, "RPBE": 4.14, "TASK": 5.33, "HSE06": 5.75}, "the_polar_phase's_r²SCAN+rVV10_polarisation_across_the_film_uC_per_cm2": 54.7, "its_PBEsol_optical_permittivity": 5.22}, "the_bottom_electrode": {"crystal": "rock-salt TiN", "face": "Ti-ended TiN(111)", "r²SCAN+rVV10_bulk_a_b_c_A": [4.222, 4.222, 4.222], "principal_strains_to_fit_the_film_percent": [1.4, 1.2], "atomic_planes": 7, "atoms_in_its_first_plane": {"Ti": 10}}, "the_top_electrode": {"crystal": "rutile IrO₂", "face": "O-ended IrO₂(100)", "r²SCAN+rVV10_bulk_a_b_c_A": [4.493, 4.493, 3.176], "principal_strains_to_fit_the_film_percent": [-2.9, -4.7], "atomic_planes": 15, "atoms_in_its_first_plane": {"O": 6}}, "polarised_upwards": {"outcome": "It stays polar, with 108% of the bulk's polarisation across its middle.", "between_the_outermost_cation_planes_A": 17.64, "barriers_at_the_bottom_and_top_eV": {"HSE06's edges on r²SCAN+rVV10's line-up": {"for_electrons": [1.41, 1.94], "for_holes": [4.36, 3.83]}, "r²SCAN+rVV10": {"for_electrons": [0.99, 1.52], "for_holes": [3.62, 3.09]}, "PBEsol": {"for_electrons": [0.83, 1.2], "for_holes": [3.21, 2.85]}, "LDA": {"for_electrons": [0.78, 1.15], "for_holes": [3.21, 2.84]}, "RPBE": {"for_electrons": [0.86, 1.29], "for_holes": [3.3, 2.87]}, "TASK": {"for_electrons": [1.24, 1.94], "for_holes": [4.1, 3.4]}, "PBEsol_on_a_finer_k-mesh": {"for_electrons": [0.81, 1.19], "for_holes": [3.23, 2.85]}, "r²SCAN+rVV10_with_spin": {"for_electrons": [0.98, 1.52], "for_holes": [3.63, 3.09]}}, "upward_field_in_the_film_MV_per_cm": {"r²SCAN+rVV10": 3.0, "PBEsol": 2.1, "LDA": 2.1, "RPBE": 2.4, "TASK": 4.0}, "r²SCAN+rVV10_in_the_middle": {"upward_polarisation_of_its_structure_at_no_field_uC_per_cm2": 59.3, "upward_displacement_field_uC_per_cm2": 60.7, "strain_across_the_film_percent": -0.2}, "r²SCAN+rVV10_cation_planes_from_the_bottom": {"height_A": [0.0, 2.49, 5.02, 7.54, 10.07, 12.59, 15.14, 17.64], "cations'_offset_above_their_layer's_anions_A": [null, 0.3, 0.31, 0.31, 0.31, 0.31, 0.3, null], "that_offset_in_the_bulk_A": [0.29, 0.29, 0.29, 0.29, 0.29, 0.29, 0.29, 0.29], "states_at_the_Fermi_level_per_eV_and_cation": [0.19, 0.0096, 0.0011, 8.4e-05, 1.8e-05, 0.00015, 0.0022, 0.033], "cations'_mean_Bader_charge_e": [2.22, 2.66, 2.67, 2.67, 2.67, 2.67, 2.66, 2.59]}, "r²SCAN+rVV10_interfaces": {"bottom": {"outermost_cations_to_the_electrode's_first_plane_A": 2.79, "that_plane's_buckling_A": 0.18, "outermost_non-metals'_heights_beyond_those_cations_A": {"O": [1.4, 1.46, 1.53, 1.55, 1.69, 1.7]}, "contacts_from_the_film_to_the_electrode": [{"pair": "O–Ti", "per_nm2": 22.7, "shortest_and_mean_A": [2.08, 2.15]}, {"pair": "Zr–Ti", "per_nm2": 13.9, "shortest_and_mean_A": [2.93, 3.49]}, {"pair": "Hf–Ti", "per_nm2": 13.9, "shortest_and_mean_A": [2.95, 3.47]}], "Bader_charge_of_the_electrode's_nearer_half_e_per_nm2": 6.15, "outermost_non-metals'_mean_Bader_charges_e": {"O": -1.4}, "search": "PET-MAD relaxed 192 structures, and DFT tried 4. In J/m² over the chosen one they had 0.05, 0.00, 0.08, 0.08 in r²SCAN+rVV10, roughly, and -0.01, 0.00, 0.02, 0.09 on PET-MAD."}, "top": {"outermost_cations_to_the_electrode's_first_plane_A": 1.42, "that_plane's_buckling_A": 0.53, "outermost_non-metals'_heights_beyond_those_cations_A": {"O": [0.58, 0.66, 0.71, 0.95, 0.98, 1.16]}, "contacts_from_the_film_to_the_electrode": [{"pair": "O–Ir", "per_nm2": 7.6, "shortest_and_mean_A": [1.92, 2.06]}, {"pair": "Zr–O", "per_nm2": 6.3, "shortest_and_mean_A": [1.98, 2.13]}, {"pair": "Hf–O", "per_nm2": 5.0, "shortest_and_mean_A": [2.01, 2.1]}, {"pair": "Hf–Ir", "per_nm2": 6.3, "shortest_and_mean_A": [2.69, 3.2]}, {"pair": "Zr–Ir", "per_nm2": 7.6, "shortest_and_mean_A": [2.71, 3.15]}], "Bader_charge_of_the_electrode's_nearer_half_e_per_nm2": -2.93, "outermost_non-metals'_mean_Bader_charges_e": {"O": -1.15}, "search": "PET-MAD relaxed 192 structures, and DFT tried 4. In J/m² over the chosen one they had 0.00, 0.01, 0.07, 0.22 in r²SCAN+rVV10, roughly, and 0.00, 0.00, 0.04, 0.33 on PET-MAD."}}, "r²SCAN+rVV10_structure": {"formula": "O156Hf24Zr24Ir30Ti40N30", "cell_A": [[5.245, 0.0, 0.0], [0.005, 15.105, 0.0], [-1.308, -7.191, 41.808]], "only_these_atoms_are_printed": "those from 0.7 Å inside the outermost cations' planes to 3.7 Å outside", "atoms_x_y_z_A": "Ti 3.42 12.02 -2.88; Ti 0.81 10.49 -2.86; Ti 0.69 13.52 -2.84; Ti 3.32 15.01 -2.81; Ti 3.42 2.89 -2.79; Ti 0.77 4.48 -2.79; Ti 0.70 1.42 -2.78; Ti 3.32 9.01 -2.74; Ti 3.37 5.95 -2.72; Ti 0.76 7.47 -2.70; O 1.71 12.04 -1.70; O 4.33 10.58 -1.69; O 4.24 1.29 -1.55; O 1.45 14.95 -1.53; O 4.13 13.55 -1.46; O 1.45 9.08 -1.40; Hf 5.11 15.04 -0.06; Zr 2.55 2.50 -0.02; Zr 2.53 7.58 -0.02; Hf 5.18 5.00 -0.01; Hf 5.21 9.95 0.05; Zr 2.58 12.60 0.06; O 3.47 5.94 0.66; O 0.82 1.53 0.69; Hf 0.08 2.58 17.43; Hf 0.05 7.27 17.52; Zr 2.62 15.05 17.65; Zr 2.73 4.76 17.71; Hf 0.30 12.69 17.76; Zr 2.65 10.03 17.77; O 0.76 0.89 18.22; O 4.03 11.34 18.30; O 1.78 6.38 18.35; O 3.84 3.33 18.59; O 2.03 13.44 18.62; O 4.36 5.89 18.77; O 0.14 8.62 18.80; O 1.21 11.07 18.90; O 1.21 3.54 18.92; O 2.85 8.67 19.20; O 3.10 1.02 19.29; O 4.68 13.66 19.30; Ir 2.95 6.83 20.04; Ir 4.80 4.27 20.09; Ir 1.37 1.75 20.10; Ir 1.23 9.36 20.19; Ir 4.79 11.81 20.19; Ir 3.03 14.30 20.21; O 3.14 5.00 20.88; O 5.00 2.53 20.99; O 1.42 15.09 21.02; O 3.15 12.51 21.04; O 1.44 7.61 21.05; O 4.87 10.05 21.05"}}, "polarised_downwards": {"outcome": "Its polarisation reversed.", "between_the_outermost_cation_planes_A": 17.67, "barriers_at_the_bottom_and_top_eV": {"HSE06's edges on r²SCAN+rVV10's line-up": {"for_electrons": [1.4, 1.75], "for_holes": [4.37, 4.02]}, "r²SCAN+rVV10": {"for_electrons": [0.98, 1.33], "for_holes": [3.63, 3.28]}, "PBEsol": {"for_electrons": [0.82, 1.03], "for_holes": [3.22, 3.02]}, "LDA": {"for_electrons": [0.78, 0.97], "for_holes": [3.21, 3.02]}, "RPBE": {"for_electrons": [0.86, 1.11], "for_holes": [3.3, 3.05]}, "TASK": {"for_electrons": [1.21, 1.72], "for_holes": [4.14, 3.63]}, "PBEsol_on_a_finer_k-mesh": {"for_electrons": [0.81, 1.03], "for_holes": [3.23, 3.02]}}, "upward_field_in_the_film_MV_per_cm": {"r²SCAN+rVV10": 2.0, "PBEsol": 1.2, "LDA": 1.1, "RPBE": 1.4, "TASK": 2.9}, "r²SCAN+rVV10_in_the_middle": {"upward_polarisation_of_its_structure_at_no_field_uC_per_cm2": 56.5, "upward_displacement_field_uC_per_cm2": 57.4, "strain_across_the_film_percent": 0.0}, "r²SCAN+rVV10_cation_planes_from_the_bottom": {"height_A": [0.0, 2.49, 5.02, 7.55, 10.08, 12.61, 15.16, 17.67], "cations'_offset_above_their_layer's_anions_A": [null, 0.28, 0.29, 0.3, 0.3, 0.29, 0.28, null], "that_offset_in_the_bulk_A": [-0.29, -0.29, -0.29, -0.29, -0.29, -0.29, -0.29, -0.29], "states_at_the_Fermi_level_per_eV_and_cation": [0.22, 0.013, 0.0012, 0.00011, 2.3e-05, 0.00017, 0.0021, 0.034], "nearest_phase_of_each_pair_of_neighbouring_layers": ["polar upwards", "polar upwards", "polar upwards", "polar upwards", "polar upwards", "polar upwards", "polar upwards"], "cations'_mean_Bader_charge_e": [2.21, 2.66, 2.67, 2.67, 2.67, 2.66, 2.66, 2.6]}, "r²SCAN+rVV10_interfaces": {"bottom": {"outermost_cations_to_the_electrode's_first_plane_A": 2.79, "that_plane's_buckling_A": 0.18, "outermost_non-metals'_heights_beyond_those_cations_A": {"O": [1.45, 1.47, 1.52, 1.56, 1.61, 1.68]}, "contacts_from_the_film_to_the_electrode": [{"pair": "O–Ti", "per_nm2": 22.7, "shortest_and_mean_A": [2.09, 2.15]}, {"pair": "Zr–Ti", "per_nm2": 13.9, "shortest_and_mean_A": [2.95, 3.49]}, {"pair": "Hf–Ti", "per_nm2": 12.6, "shortest_and_mean_A": [2.96, 3.41]}], "the_film_is_reconstructed_here": "Its atoms under the outermost cations lie up to 1.1 Å from the bulk's sites.", "Bader_charge_of_the_electrode's_nearer_half_e_per_nm2": 6.16, "outermost_non-metals'_mean_Bader_charges_e": {"O": -1.4}, "search": "PET-MAD relaxed 192 structures, and DFT tried 4. In J/m² over the chosen one they had 0.00, 0.08, 0.08, 0.11 in r²SCAN+rVV10, roughly, and 0.00, 0.01, 0.04, 0.08 on PET-MAD."}, "top": {"outermost_cations_to_the_electrode's_first_plane_A": 1.45, "that_plane's_buckling_A": 0.41, "outermost_non-metals'_heights_beyond_those_cations_A": {"O": [0.74, 0.79, 0.8, 0.84, 1.0, 1.03]}, "contacts_from_the_film_to_the_electrode": [{"pair": "O–Ir", "per_nm2": 7.6, "shortest_and_mean_A": [1.95, 2.05]}, {"pair": "Zr–O", "per_nm2": 6.3, "shortest_and_mean_A": [1.98, 2.31]}, {"pair": "Hf–O", "per_nm2": 5.0, "shortest_and_mean_A": [2.03, 2.09]}, {"pair": "Hf–Ir", "per_nm2": 7.6, "shortest_and_mean_A": [2.69, 3.27]}, {"pair": "Zr–Ir", "per_nm2": 7.6, "shortest_and_mean_A": [2.79, 3.27]}], "the_film_is_reconstructed_here": "Its atoms under the outermost cations lie up to 1.2 Å from the bulk's sites.", "Bader_charge_of_the_electrode's_nearer_half_e_per_nm2": -2.78, "outermost_non-metals'_mean_Bader_charges_e": {"O": -1.16}, "search": "PET-MAD relaxed 192 structures, and DFT tried 4. In J/m² over the chosen one they had 0.00, 0.00, 0.02, 0.09 in r²SCAN+rVV10, roughly, and 0.00, 0.00, 0.01, 0.06 on PET-MAD."}}, "r²SCAN+rVV10_structure": {"formula": "O156Hf24Zr24Ti40N30Ir30", "cell_A": [[5.245, 0.0, 0.0], [0.005, 15.105, 0.0], [-0.578, 6.374, 41.847]], "only_these_atoms_are_printed": "those from 0.7 Å inside the outermost cations' planes to 3.7 Å outside", "atoms_x_y_z_A": "Ti 3.24 14.71 -2.89; Ti 0.59 13.20 -2.85; Ti 0.52 1.12 -2.84; Ti 0.60 7.18 -2.79; Ti 3.24 5.54 -2.79; Ti 3.07 2.59 -2.78; Ti 0.49 4.10 -2.77; Ti 3.10 11.71 -2.74; Ti 3.19 8.67 -2.72; Ti 0.57 10.19 -2.71; O 1.49 14.71 -1.68; O 4.06 13.27 -1.61; O 4.03 1.10 -1.56; O 1.29 2.58 -1.52; O 1.34 11.78 -1.47; O 3.98 3.96 -1.45; Hf 4.97 2.53 -0.06; Zr 2.37 10.01 -0.03; Zr 2.40 4.99 -0.01; Hf 5.09 12.52 0.02; Hf 5.00 7.55 0.02; Zr 2.46 15.09 0.06; Hf 5.00 10.06 17.50; Zr 2.17 7.65 17.55; Zr 2.32 12.41 17.65; Hf 5.21 14.84 17.70; Zr 2.83 2.47 17.76; Hf 0.06 4.93 17.86; O 4.80 1.51 18.41; O 3.60 11.14 18.46; O 0.38 8.49 18.47; O 1.76 6.00 18.51; O 1.46 13.90 18.67; O 3.56 3.94 18.70; O 0.93 11.23 18.89; O 4.05 13.68 18.98; O 2.30 1.12 19.11; O 2.80 8.69 19.18; O 4.41 6.20 19.24; O 0.81 3.72 19.30; Ir 4.50 11.97 20.10; Ir 1.10 9.45 20.13; Ir 0.75 1.91 20.16; Ir 2.60 14.51 20.18; Ir 2.74 6.89 20.18; Ir 4.44 4.46 20.36; O 4.71 10.21 20.98; O 2.86 12.71 20.99; O 1.16 7.70 21.04; O 0.98 0.13 21.06; O 4.49 2.66 21.15; O 2.81 5.16 21.15"}}, "notes_on_the_results": {"doubts": ["With the film polarised upwards, the top electrode's plane 15, counted from the film, rearranged, with atoms 0.6 Å (rms) from its crystal's sites.", "With the film polarised downwards, it didn't keep its starting state throughout. Its polarisation reversed.", "With the film polarised downwards, the top electrode's plane 15, counted from the film, rearranged, with atoms 0.6 Å (rms) from its crystal's sites."]}, "run_times": ["r²SCAN+rVV10 relaxation of the film's bulk crystal in VASP (12 atoms): 974 s on 32 vCPUs (AMD EPYC).", "r²SCAN+rVV10, PBEsol, LDA, RPBE, TASK band edges of the film's bulk crystal in VASP (12 atoms): 110 s on 32 vCPUs (AMD EPYC).", "HSE06 band edges of the film's bulk crystal in VASP (12 atoms): 2,856 s on 32 vCPUs (AMD EPYC).", "r²SCAN+rVV10 Berry phases and PBEsol optical permittivity of the film's bulk crystal in VASP (12 atoms): 1,084 s on 32 vCPUs (AMD EPYC).", "r²SCAN+rVV10 relaxation of an electrode's bulk crystal in VASP, 2 runs (6 to 8 atoms): 752 to 997 s each on 16 vCPUs (AMD EPYC).", "search for an interface's structure with the learned potential PET-MAD, 4 runs (142 to 162 atoms): 795 to 1,200 s each on 32 vCPUs (AMD EPYC).", "first relaxation of a capacitor with the learned potential PET-MAD, 16 runs (178 to 304 atoms): 18 to 47 s each on 8 vCPUs (AMD EPYC, Intel Xeon).", "r²SCAN+rVV10 relaxation of a capacitor in VASP, with steps from PET-MAD, 21 runs (178 to 304 atoms): 1,785 to 21,252 s each on 32 vCPUs (AMD EPYC, Intel Xeon).", "search for the contact between two electrodes with the learned potential PET-MAD (160 atoms): 131 s on 32 vCPUs (Intel Xeon).", "r²SCAN+rVV10 single point of a capacitor in VASP, with Bader charges by critic2, 2 runs (304 atoms): 5,277 to 7,018 s each on 32 vCPUs (Intel Xeon).", "PBEsol, LDA, RPBE single points of a capacitor in VASP, 2 runs (304 atoms): 4,446 to 5,022 s each on 32 vCPUs (Intel Xeon).", "PBEsol single point of a capacitor in VASP, 2 runs (304 atoms): 4,631 to 13,555 s each on 32 vCPUs (AMD EPYC, Intel Xeon).", "r²SCAN+rVV10 single point of a capacitor with spin in VASP, 2 runs (304 atoms): 11,780 to 15,105 s each on 32 vCPUs (Intel Xeon).", "TASK single point of a capacitor in VASP, 2 runs (304 atoms): 4,661 to 5,797 s each on 32 vCPUs (AMD EPYC, Intel Xeon).", "r²SCAN+rVV10 band edges and Berry phase of a crystal that repeats the film's middle in VASP, 2 runs (12 atoms): 78 to 112 s each on 32 vCPUs (AMD EPYC, Intel Xeon).", "r²SCAN+rVV10 single point of a capacitor with spin in VASP, with no result as it passed its time limit: 28,804 s on 32 vCPUs (AMD EPYC)."]}